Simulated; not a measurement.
{"formula": "Ba12Sr3Mg", "space_group": "P4/mmm", "property": "electric field gradients and quadrupole couplings", "method": {"name": "r²SCAN", "program": "dft", "known_error": "In our tests on 74 crystals, none a known magnet or with a U, 83 quadrupole couplings lay typically 10% from the measured ones, but small ones can be far off, and in four salts with nearly degenerate d orbitals Fe's Mössbauer splittings were mostly 1.6 to 3 times too large."}, "notes": ["The gradients are for atoms at rest. Vzz is the tensor's principal value of largest size. A coupling is the size of eQVzz/h, for the isotope's tabulated quadrupole moment Q (Stone, IAEA, INDC(NDS)-0833, 2021). A site's number counts its element's sites in the structure's order."], "caution": "Some of these results are doubtful; see the notes after them.", "values": {"sites": {"Ba1": {"Vzz_1e21_V_per_m2": -0.43, "asymmetry": 0.0, "isotope": "137Ba", "quadrupole_coupling_size_MHz": 2.43, "highest_NQR_line_MHz": 1.21}, "Ba2": {"Vzz_1e21_V_per_m2": -2.79, "asymmetry": 0.0, "isotope": "137Ba", "quadrupole_coupling_size_MHz": 15.9, "highest_NQR_line_MHz": 7.95}, "Ba3": {"Vzz_1e21_V_per_m2": -1.03, "asymmetry": 0.0, "isotope": "137Ba", "quadrupole_coupling_size_MHz": 5.85, "highest_NQR_line_MHz": 2.93}, "Ba4": {"Vzz_1e21_V_per_m2": -2.41, "asymmetry": 0.71, "isotope": "137Ba", "quadrupole_coupling_size_MHz": 13.7, "highest_NQR_line_MHz": 7.41}, "Ba5": {"Vzz_1e21_V_per_m2": -4.41, "asymmetry": 0.93, "isotope": "137Ba", "quadrupole_coupling_size_MHz": 25.2, "highest_NQR_line_MHz": 14.3}, "Sr1": {"Vzz_1e21_V_per_m2": 1.3, "asymmetry": 0.0, "isotope": "87Sr", "quadrupole_coupling_size_MHz": 9.58, "highest_NQR_line_MHz": 1.6}, "Sr2": {"Vzz_1e21_V_per_m2": 2.42, "asymmetry": 0.0, "isotope": "87Sr", "quadrupole_coupling_size_MHz": 17.8, "highest_NQR_line_MHz": 2.97}, "Mg": {"Vzz_1e21_V_per_m2": 0.78, "asymmetry": 0.0, "Vzz_axis": "along c", "isotope": "25Mg", "quadrupole_coupling_size_MHz": 3.77, "highest_NQR_line_MHz": 1.13}}}, "structure": {"cell": {"a": 6.87, "c": 20.811}, "sites": [["Ba", "1a", 0, 0, 0], ["Ba", "1b", 0, 0, 0.5], ["Ba", "2g", 0, 0, 0.2584], ["Ba", "4i", 0, 0.5, 0.1291], ["Ba", "4i", 0, 0.5, 0.3889], ["Sr", "1c", 0.5, 0.5, 0], ["Sr", "2h", 0.5, 0.5, 0.2567], ["Mg", "1d", 0.5, 0.5, 0.5]], "relaxed_in": "r²SCAN", "starting_structure": "a calculated one from the Alexandria database"}, "ground_state": {"method": "r²SCAN", "program": "dft", "energy_above_hull_meV_per_atom": 46, "magnetic_order": "ferrimagnetic"}, "notes_on_the_results": {"notes": ["The run for the nuclei lost most of the crystal's weak moments, so its values aren't those of the magnetic state.", "At Ba1, Ba2, Ba3, Ba4, Ba5, Sr1 and Sr2, a coarser mesh of k-points may change the gradient by up to a quarter, or by 0.04 × 10²¹ V/m² where it is small.", "Where the asymmetry is near 1, Vzz's sign and axis say little.", "The remaining notes are on the crystal's structure and ground state.", "DFT often gives a metal weak moments that the real one lacks, so this one's may not be real."]}, "run_times": {"this_property": ["r²SCAN single point with electric field gradients, 2 runs (16 atoms, spin-polarised): 2.1 min (100 k-points) and 6.8 min (196 k-points) on 16 vCPUs (Intel Xeon)."]}}